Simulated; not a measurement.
{"formula": "CaBiGaO5", "space_group": "C2/c", "property": "band gap under pressure", "method": {"name": "r²SCAN, from cells of slightly less and more volume with the shape and atoms relaxed, at 0 K", "program": "dft", "known_error": "In our tests of r²SCAN on nine mostly stiff crystals without moments, the gap's dE/d ln V was on average 1.0 eV from the measured one and its dE/dP 7 meV per GPa, though a soft crystal's error per GPa can be many times that."}, "notes": ["The slopes leave out spin–orbit coupling, which can change them.", "The remaining notes are on the crystal's structure and ground state.", "The gap in r²SCAN is typically 20 to 30% too narrow, by our tests."], "caution": "Some of these results are doubtful; see the notes after them.", "structure": {"cell": {"a": 6.861, "b": 9.309, "c": 7.537, "beta": 114.34}, "sites": [["Ca", "4e", 0, 0.339, 0.25], ["Bi", "4a", 0, 0, 0], ["Ga", "4e", 0, 0.6855, 0.25], ["O", "4e", 0, 0.0924, 0.25], ["O", "8f", 0.1185, 0.2044, 0.6176], ["O", "8f", 0.1801, 0.4461, 0.9244]], "relaxed_in": "r²SCAN", "starting_structure": "a calculated one from the Alexandria database"}, "values": {"gap_slope_with_pressure_meV_per_GPa": 65.7, "gap_slope_with_log_volume_eV": -5.89, "least_direct_gap_slope_with_log_volume_eV": -5.89, "hydrostatic_bulk_modulus_GPa": 89.7}, "ground_state": {"method": "r²SCAN", "program": "dft", "energy_above_hull_meV_per_atom": 2, "band_gap_eV": 1.74, "band_gap_with_spin_orbit_eV": 1.77, "magnetic_order": "none"}, "notes_on_the_results": {"notes": ["With 2% less and more volume (steps of 0.02 in ln V), and the shape and atoms relaxed, the pressure changes by +1.87 and −1.72 GPa, which is a bulk modulus of 89.7 GPa. Each 1% of volume changes a by 0.57%, b by 0.16% and c by 0.45%, and the angles too.", "The r²SCAN gap changes by +119 meV when squeezed and by −117 meV when stretched, so dE/d ln V is −5.89 eV and dE/dP is 65.7 meV per GPa.", "The gap stays direct, so the least direct gap has nearly the same slope.", "A small strain leads to a lower energy, so the structure may be unstable, and these results are for it with its symmetry kept."]}, "run_times": {"this_property": ["r²SCAN relaxation in a fixed cell, 7 runs (16 atoms, 175 k-points): from 14 s (2 steps) to 26 s (5 steps) on 16 vCPUs (AMD EPYC), summing to 2.1 min.", "r²SCAN single point with band energies, 3 runs (16 atoms, 45 k-points): from 7 s to 11 s (both of those: bands at 58 k-points) on 16 vCPUs (AMD EPYC), summing to 26 s.", "Together these used 41 vCPU-minutes."]}}